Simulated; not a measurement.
{"material": "A free film of θ (C2/m) Al2O3 with (100) faces, 6 layers of cations thick, at +2% biaxial strain, bare", "series": ["A free film of θ (C2/m) Al2O3 with (100) faces, 6 layers of cations thick, bare. What changes is the strain."], "method": "Plane-wave PAW DFT in VASP 6.6.1, with static nuclei and a 600 eV cutoff, on a neutral periodic film of Al12O18 with 14 Å of vacuum and a dipole correction. It was cut from the crystal's r²SCAN+rVV10 structure (indexed on a cell of 11.771, 2.904 and 5.610 Å at 90.0°, 104.0° and 90.0°), with a face of 2.962 × 5.722 Å at 90.0°. Energies are on a 3×2 k-mesh that is shifted off Γ. Levels are on a 4×2 one with Γ, which can miss a band's edge, and so are HSE06's energies, as differences from r²SCAN+rVV10's. One-shot HSE06 is HSE06's energy and levels on r²SCAN+rVV10's orbitals, without self-consistency. There is no vibrational energy, substrate or electrode. The learned potential PET-MAD, with an electrostatic term of ours, relaxed 278 arrangements of a face on 2 cuts between the layers of cations, with the inside held, and then 10 whole films. It also relaxed 1 start made from the forms that like films take at another thickness or strain, in a smaller cell or in a like compound. With steps from PET-MAD, r²SCAN+rVV10 relaxed 1 structure. No larger cell was searched, and no other phase unless this film or a like one fell into it. Every atom was free, with no symmetry. The other functionals' values are single points on that structure and on its crystal's. By our own marks, a film keeps its phase if at most a twentieth of its middle layers' bonds break, as few are new, and as vectors they lie within 0.35 Å of the crystal's on average. A bond that moves by over 1.2 Å counts as broken.", "known_errors": ["r²SCAN+rVV10's bare surface energies, as means over Wulff shapes, against 17 measured on oxides, nearly all by calorimetry on powders: 28% off on average (our mark is 25%), and 7 are too large in size; the changes between them are 79% off (mark 50%), and 37 of 49 go the right way. This missed our marks. The measurements disagree too: monoclinic ZrO2 has 3.45 J/m² by its heat of solution (Radha et al., 2009), and 1.93 by that of adsorbing water (Drazin and Castro, 2015).", "r²SCAN+rVV10's shifts of the outer atoms, against 18 from diffraction on TiO2, Al2O3, MgO and ZnO: 64% off on average (our mark is 40%), and 12 are too large in size; 16 of 18 have the right sign. This missed our marks.", "The crystals' ionisation energies in HSE06, one-shot or self-consistent, against 9 from photoemission on oxides and GaN: 7% off on average (our mark is 10%), and 3 are too large in size; the changes between them are 71% off (mark 50%), and 24 of 27 go the right way. This missed our marks.", "A search with twice the effort, from another seed, found a lower form, by over 0.02 J/m², in 0 of 40 bare films that keep their phase. The largest gain was 0.00 J/m², or 0% of their mean surface energy.", "The records give the forms so found, but a film with no such start may have missed as much.", "In PBEsol, Quantum ESPRESSO's energies for each area differ from VASP's by 1.1% on average, in 82 of our bare films.", "On average over the 27 of our bare Al2O3 films that had both, one-shot HSE06 differs from self-consistent HSE06 by 0.2% in the energy for each area, +0.06 eV (+0.8%) in the ionisation energy and -0.01 eV (-0.2%) in the gap."], "thickness_at_the_crystal's_density_nm": 1.68, "r²SCAN+rVV10_phase": "Of the 28 bonds that its middle has as cut, it has broken 0, and it has made 0 new. As vectors they lie 0.02 Å from the crystal's. The coordination there is 4.9. So it keeps its phase.", "energies": {"about": "The film's energy over that of its crystal under the same strain, for the area of its two faces, so it's their mean.", "surface_energy_J_per_m2": {"r²SCAN+rVV10": 1.083, "r²SCAN": 0.888, "PBEsol": 0.815, "LDA": 0.996, "one-shot HSE06": 0.772, "HSE06": 0.771, "spread_as_percent_of_the_main_value": 29}, "the_compound's_usual_phase": "α (corundum, R-3c)", "the_film's_energy_over_that_phase's_crystal_meV_per_cation": {"r²SCAN+rVV10": 286.7, "r²SCAN": 227.6, "PBEsol": 246.1, "LDA": 324.9, "one-shot HSE06": 198.0, "HSE06": 197.6}, "its_own_crystal's_part_of_that_meV_per_cation": {"r²SCAN+rVV10": 95.8, "r²SCAN": 71.1, "PBEsol": 102.4, "LDA": 149.4, "one-shot HSE06": 61.8, "HSE06": 61.6}}, "r²SCAN+rVV10_stress": {"about": "The film's stress beyond its crystal's, as the mean of its two faces. It's positive where a face would shrink, and x is along the cell's first axis.", "surface_stress_N_per_m": {"xx": 4.18, "yy": 2.51, "xy": 0.0}, "the_crystal's_own_GPa": {"xx": 6.9, "yy": 5.9, "xy": 0.0}}, "levels_eV": {"the_top's_vacuum_over_the_bottom's": {"r²SCAN+rVV10": 0.0, "r²SCAN": 0.0, "PBEsol": 0.0, "LDA": 0.0, "HSE06": 0.0}, "about_the_edges": "Against the vacuum beside each face. The film's own edges are its last filled and first empty levels, wherever in the film they lie. The crystal's edges are those of the bulk, placed by the mean potential at the middle layers' cations, so they leave out surface states and confinement.", "the_film's_own_edges": {"r²SCAN+rVV10": {"top": {"ionisation_energy": 7.04, "electron_affinity": 2.07}, "bottom": {"ionisation_energy": 7.04, "electron_affinity": 2.07}, "gap": 4.96}, "one-shot HSE06": {"top": {"ionisation_energy": 7.87, "electron_affinity": 1.96}, "bottom": {"ionisation_energy": 7.87, "electron_affinity": 1.96}, "gap": 5.91}, "HSE06": {"top": {"ionisation_energy": 7.8, "electron_affinity": 1.87}, "bottom": {"ionisation_energy": 7.8, "electron_affinity": 1.87}, "gap": 5.92}}, "the_crystal's_edges": {"r²SCAN+rVV10": {"top": {"ionisation_energy": 6.96, "electron_affinity": 1.62}, "bottom": {"ionisation_energy": 6.96, "electron_affinity": 1.62}, "gap": 5.34}, "one-shot HSE06": {"top": {"ionisation_energy": 7.8, "electron_affinity": 1.47}, "bottom": {"ionisation_energy": 7.8, "electron_affinity": 1.47}, "gap": 6.33}, "HSE06": {"top": {"ionisation_energy": 7.72, "electron_affinity": 1.35}, "bottom": {"ionisation_energy": 7.72, "electron_affinity": 1.35}, "gap": 6.38}}}, "r²SCAN+rVV10_structure": {"about": "Coordinations are Hoppe's effective ones, with their weighted bond lengths. An anion's charge is Bader's, with its hydrogens'. A face's anions are those down to 1.2 Å under its outer layer of cations.", "space_group_within_0.05_A": "P2/m", "its_cut_leaves_two_like_faces": true, "the_crystal": {"coordination": 4.9, "bond_A": 1.86, "bader_charge_e": 2.51, "anions": ["4 O on 3 cations at 1.82 Å, -1.66 e", "2 O on 4 cations at 1.94 Å, -1.68 e"]}, "layers_of_cations_from_the_top": {"coordination": [4.4, 4.9, 4.9, 4.9, 4.9, 4.4], "bond_A": [1.854, 1.86, 1.861, 1.861, 1.86, 1.854], "bader_charge_e": [2.5, 2.51, 2.51, 2.51, 2.51, 2.5]}, "spacings_between_them_A": [2.8, 2.754, 2.803, 2.754, 2.8], "their_changes_from_the_crystal's_percent": [-0.1, -1.1, 0.0, -1.1, -0.1], "each_face's_anions_and_any_foreign_ones_inside": {"top": ["2 O on 3 cations at 1.90 Å, -1.66 e"], "bottom": ["2 O on 3 cations at 1.90 Å, -1.66 e"]}, "cell_A": [[2.962, 0.0, 0.0], [0.0, 5.722, 0.0], [0.0, 0.0, 28.9]], "fractional_positions": {"O": "0.4915 0.6578 0.7586; 0.4915 0.2274 0.7579; 0.9915 0.9391 0.6975; 0.9915 0.4469 0.6872; 0.4915 0.1607 0.6295; 0.4915 0.7198 0.6264; 0.9916 0.9254 0.5662; 0.9916 0.4807 0.5631; 0.4916 0.1947 0.5034; 0.4916 0.7081 0.4966; 0.9916 0.4222 0.4369; 0.9916 0.9775 0.4338; 0.4917 0.1830 0.3735; 0.4916 0.7421 0.3705; 0.9917 0.4560 0.3128; 0.9917 0.9637 0.3025; 0.4917 0.6754 0.2421; 0.4917 0.2451 0.2414", "Al": "0.9915 0.4433 0.7498; 0.4915 0.9418 0.7315; 0.4915 0.4405 0.6546; 0.9915 0.9551 0.6329; 0.4916 0.6903 0.5605; 0.9916 0.2023 0.5365; 0.9916 0.7006 0.4635; 0.4916 0.2125 0.4395; 0.9916 0.9477 0.3671; 0.4917 0.4623 0.3453; 0.4917 0.9610 0.2685; 0.9917 0.4595 0.2502"}}, "run_times": ["a crystal's r²SCAN+rVV10 relaxation in VASP, with steps from PET-MAD, 2 runs (10 atoms): 394 s each on 16 vCPUs (Intel Xeon).", "a search of the faces with the learned potential PET-MAD, 2 runs (30 atoms): 157 to 165 s each on 16 vCPUs (Intel Xeon).", "a film's r²SCAN+rVV10 relaxation in VASP, with steps from PET-MAD (30 atoms): 340 s on 16 vCPUs (AMD EPYC).", "relaxations with the learned potential PET-MAD (30 atoms): 36 s on 8 vCPUs (AMD EPYC).", "a film's single points in VASP, in r²SCAN+rVV10, r²SCAN, PBEsol and the LDA, with Bader's charges by critic2 (30 atoms): 246 s on 16 vCPUs (AMD EPYC).", "a film's one-shot HSE06 single point in VASP, after one in r²SCAN+rVV10 (30 atoms): 143 s on 16 vCPUs (AMD EPYC).", "a film's HSE06 single point in VASP, after one in r²SCAN+rVV10 (30 atoms): 480 s on 32 vCPUs (AMD EPYC).", "a crystal's single points in VASP, in r²SCAN+rVV10, r²SCAN, PBEsol and the LDA, with Bader's charges by critic2, 3 runs (10 atoms): 132 to 185 s each on 8 vCPUs (AMD EPYC, Intel Xeon).", "a crystal's one-shot HSE06 single point in VASP, after one in r²SCAN+rVV10, 4 runs (10 atoms): 69 to 212 s each on 8 vCPUs (AMD EPYC, Intel Xeon).", "a crystal's HSE06 single point in VASP, after one in r²SCAN+rVV10, 2 runs (10 atoms): 207 to 283 s each on 16 vCPUs (AMD EPYC).", "a crystal's single points in VASP, in r²SCAN+rVV10, r²SCAN, PBEsol and the LDA, with Bader's charges by critic2 (10 atoms): 132 s on 16 vCPUs (AMD EPYC).", "a crystal's HSE06 single point in VASP, after one in r²SCAN+rVV10, 2 runs (10 atoms): 512 to 780 s each on 32 vCPUs (AMD EPYC).", "a crystal's r²SCAN+rVV10 relaxation in VASP, with steps from PET-MAD (10 atoms): 409 s on 8 vCPUs (AMD EPYC)."]}